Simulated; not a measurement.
{"step": "CH3CHCH2* → CH2CHCH2* + H*", "face": "CoAl(110)", "about": "Part of a network of reactions for the thermal atomic layer deposition of CoAl on itself. The slab was cut from the crystal at rev-vdW-DF2's lattice (a = 2.839 Å), and is 6.2 Å thick, with its lowest 50% of atoms held and Al and Co outermost. It's the face that NiAl and RhAl have lowest in rev-vdW-DF2, and its surface energy is 5% above that of CoAl's own lowest, (210), at the middle of the film's range of chemical potentials. In rev-vdW-DF2's tests of this slab with Cl, CO and an adatom, a finer k-mesh than the energies' moved an energy of adsorption by up to 0.02 eV (0.8%), a wider cell (where the site was the same) by 0.006 eV (0.3%), and more held layers by 0.04 eV (1.9%), where the percentages are of those energies' mean size. The clean slab has no moment in rev-vdW-DF2, but r²SCAN+rVV10 has a magnetic state that is 41 meV an atom lower, which isn't used.", "method": "Plane-wave PAW DFT in our DFT code. rev-vdW-DF2 made the structures and vibrations, from starts that learned potentials proposed, and r²SCAN+rVV10, optB88-vdW and RPBE are single points on those structures. optB88-vdW is close kin to rev-vdW-DF2, so their agreement shows little, and RPBE has no dispersion, so it binds large fragments too weakly. A star marks what is adsorbed. Each fragment is alone in its cell on a clean face, where a film that grows is crowded and rough. Energies are electronic, with no zero-point energy unless they say so. The slab is Al32Co32, with its lowest 32 atoms held, in a cell of 0.91 nm² by 22.5 Å, with a dipole correction. Its k-mesh is 2×2 shifted for structures and 3×3 shifted for energies, which are extrapolated from a Gaussian smearing of 0.2 eV. Each energy had a search for lower electronic states. rev-vdW-DF2's also tested for a magnet, and the other methods have spin only where it found one. Wavenumbers are with the slab held still, so by the reduced mass the stretch of a bond to one of its atoms is too low, by up to about half where that atom is much the lighter. Reactants and products are each at their lowest found, and apart, from runs that aren't among those timed here. Free molecules and solids were relaxed in rev-vdW-DF2 too, in cells and meshes of their own, and each method has one cutoff for them and the slab. Atoms count as bonded within 1.22 times the sum of their covalent radii plus 0.1 Å, and hollows of different stacking aren't told apart.", "search": "The learned potential PET-MAD began 18 scans and 40 guesses with the bonds half made, and refined the lowest, which it also tried at 24 other places. Another learned potential climbed from 32 copies of the lowest tops. DFT tried 1 of the lowest paths, and a lower one may exist. Moves between sites and conformers are taken to be faster than the step. One calculator jumped between all these structures, which is the likely cause of any warning on its trajectory's energy.", "known_errors": ["Against 15 barriers of small molecules on Ru, Rh, Ir and NiAl, derived from measurements (three are those of functionals that match molecular beams, one of them RPBE), the mean absolute error was 0.41 eV (46% of the mean size) in rev-vdW-DF2, 0.50 (55%) in r²SCAN+rVV10, 0.35 (39%) in optB88-vdW and 0.16 (18%) in RPBE. On average rev-vdW-DF2 put the 7 from the gas 0.56 eV (77%) too low, the 5 splittings on the surface 0.29 eV (31%) too low and the 3 recombinations 0.28 eV (22%) too high. In rev-vdW-DF2, 29 differences between them of over 0.2 eV (0.87 on average) were 58% off, and 86% had the right sign. So rev-vdW-DF2 missed our pass mark (0.2 eV and 25%, with differences under 50% off and 85% right in sign). RPBE met it. Trends between faces are barely tested. No measured case had a halogen, a precursor or a large ligand, or was on Mo or a silicide.", "A random 162 steps were searched again on PET-MAD alone, about three times as hard and from another seed. In rev-vdW-DF2 its top was over 0.1 eV lower (about 14% of a typical barrier) in 24, and that much higher in 11. Only 10 of the lower ones were converged saddles that lead to the products, and those were at most 0.5 eV lower.", "As a test of the program alone, VASP made r²SCAN+rVV10 single points on the same structures for 1099 steps of smaller fragments without spin. Its barriers differed from our DFT code's by a mean 0.004 eV (0.6% of their mean size), and by at most 0.03."], "outcome": "The top is a saddle that was converged on DFT's forces, with a negative curvature along its mode. DFT relaxations from its two sides gave the structures before and after it. Those could stop at 0.05 eV/Å, so either may be a shelf and no true minimum.", "top_above_the_reactants_eV": {"rev-vdW-DF2": 0.52, "r²SCAN+rVV10": 0.54, "optB88-vdW": 0.57, "RPBE": 0.62, "range": "0.10 eV, 18% of their mean size (0.05 eV without RPBE)"}, "top_above_the_free_molecule_eV": {"rev-vdW-DF2": -0.87, "r²SCAN+rVV10": -1.13, "optB88-vdW": -0.68, "RPBE": 0.18, "range": "1.31 eV, 183% of their mean size (0.45 eV without RPBE)", "signs": "differ, but only by RPBE's"}, "reaction_energy_eV": {"rev-vdW-DF2": -0.22, "r²SCAN+rVV10": -0.21, "optB88-vdW": -0.2, "RPBE": -0.1, "range": "0.12 eV, 66% of their mean size (0.02 eV without RPBE)", "signs": "agree"}, "rates": {"about": "By transition-state theory, at kT/h over the highest in free energy of the top and the two sides, with no tunnelling, diffusion or count of equivalent paths. Where two fragments meet, a constant is per site, and is to be multiplied by both coverages. The adsorbate's atoms vibrate harmonically on a rigid slab, with imaginary modes and those under 50 cm⁻¹ raised to that, which understates the entropy of what is loosely bound.", "°C": [200, 300, 400], "forward": {"rev-vdW-DF2_zero_point_change_to_the_top_eV": -0.11, "rev-vdW-DF2_prefactor_over_the_top_at_300_°C_per_s": "1.0e+13", "log10_rate_constant_per_s": {"rev-vdW-DF2": [8.6, 9.4, 10.0], "r²SCAN+rVV10": [8.3, 9.2, 9.8], "optB88-vdW": [8.0, 8.9, 9.6], "RPBE": [7.5, 8.5, 9.2], "range": [1.1, 0.9, 0.8], "range_without_RPBE": [0.6, 0.5, 0.4]}}, "backward": {"rev-vdW-DF2_zero_point_change_to_the_top_eV": 0.01, "rev-vdW-DF2_prefactor_over_the_top_at_300_°C_per_s": "5.3e+12", "log10_rate_constant_per_s": {"rev-vdW-DF2": [4.7, 6.1, 7.1], "r²SCAN+rVV10": [4.6, 6.0, 7.0], "optB88-vdW": [4.4, 5.9, 6.9], "RPBE": [4.9, 6.3, 7.3], "range": [0.5, 0.4, 0.4], "range_without_RPBE": [0.3, 0.2, 0.2]}}, "from_the_gas": {"about": "Of an ideal gas that is trapped at every collision, and then either leaves or takes this step, on 15 sites a nm².", "collisions_per_site_and_s_at_10_Pa": [12000.0, 11000.0, 10000.0], "log10_chance_per_collision": {"rev-vdW-DF2": [0.0, 0.0, 0.0], "r²SCAN+rVV10": [0.0, 0.0, 0.0], "optB88-vdW": [0.0, 0.0, 0.0], "RPBE": [-5.9, -5.6, -5.4], "range": [5.9, 5.6, 5.4], "range_without_RPBE": [0.0, 0.0, 0.0]}}}, "in_rev-vdW-DF2": {"apart": {"CH3CHCH2*": "C to 1 Al and 2 Co; H to 1 Co; C to 1 Co", "CH2CHCH2*": "C to 1 Co (×3)", "H*": "H to 2 Co"}, "along_the_path": {"before": {"eV_against_the_top_on_the_structures_mesh": -0.23, "parting_C6–H7_Å": 1.14, "bonded": "C to 1 Co (×2)"}, "top": {"eV_against_the_top_on_the_structures_mesh": 0.0, "parting_C6–H7_Å": 1.46, "bonded": "C to 1 Co (×2); C to 1 Al and 1 Co; H to 1 Co"}, "after": {"eV_against_the_top_on_the_structures_mesh": -0.62, "parting_C6–H7_Å": 2.47, "bonded": "C to 1 Co (×3); H to 2 Co"}}, "at_the_top": {"bonds_to_the_slab_Å": {"C1–Co(s)": [2.02], "C4–Co(s)": [2.23], "C4–Al(s)": [2.48], "C6–Co(s)": [2.1], "H7–Co(s)": [1.54]}, "own_bonds_Å": {"C1–H2": 1.1, "C1–H3": 1.09, "C1–C4": 1.45, "C4–H5": 1.11, "C4–C6": 1.48, "C6–H8": 1.1, "C6–H9": 1.1}, "bader_charge_e": -0.53, "bader_charges_e": {"C1": -0.17, "H2": 0.01, "H3": 0.03, "C4": -0.25, "H5": 0.0, "C6": -0.13, "H7": -0.07, "H8": 0.03, "H9": 0.04}, "work_function_eV": {"clean": 5.0, "with_it": 4.3}, "d_band_centre_of_the_bonded_atoms_when_clean_eV": -0.72, "largest_move_of_a_slab_atom_Å": 0.19, "wavenumbers_cm-1": "843i 79 121 140 286 323 406 442 563 709 841 895 921 964 1053 1133 1145 1191 1309 1415 1428 1825 2888 2956 2976 3015 3059", "structure_Å": "C1 0.00 0.00 1.98; H2 -0.90 0.48 2.39; H3 0.91 0.39 2.44; C4 -0.07 -1.43 1.80; H5 0.85 -1.97 2.08; C6 -1.29 -2.23 2.08; H7 -2.10 -3.07 1.21; H8 -2.10 -1.63 2.53; H9 -1.07 -3.10 2.71; Co(s) 0.21 -0.17 -0.02; Al(s) 1.14 -2.49 -0.10; Co(s) -1.39 -2.45 -0.01"}}, "notes": ["No barrier was sought between the gas and its adsorbed state."], "run_times": ["a search for a fragment's poses with the learned potential PET-MAD (73 atoms): 408 s on 16 vCPUs (AMD EPYC).", "a search for a step's saddles with the learned potential PET-MAD (73 atoms): 405 s on 16 vCPUs (AMD EPYC).", "rev-vdW-DF2 search for a saddle and its ends in our DFT code, with the learned potential PET-MAD choosing the steps (73 atoms): 360 s on 16 vCPUs (AMD EPYC).", "rev-vdW-DF2 relaxation of a slab in our DFT code (64 atoms): 17 s on 16 vCPUs (AMD EPYC).", "rev-vdW-DF2 single point on a slab in our DFT code, with a search for lower electronic states, 3 runs (64 to 73 atoms): 11 to 376 s each on 16 vCPUs (AMD EPYC).", "r²SCAN+rVV10 single point on a slab in our DFT code, with a search for lower electronic states, 2 runs (64 to 73 atoms): 62 to 110 s each on 16 vCPUs (AMD EPYC).", "optB88-vdW single point on a slab in our DFT code, with a search for lower electronic states, 2 runs (64 to 73 atoms): 23 to 39 s each on 16 vCPUs (AMD EPYC).", "RPBE single point on a slab in our DFT code, with a search for lower electronic states, 2 runs (64 to 73 atoms): 15 to 30 s each on 16 vCPUs (AMD EPYC).", "searches for saddles and their ends with a learned potential, and not DFT (73 atoms): 22 s on one shared H100.", "rev-vdW-DF2 force constants of an adsorbate by finite differences in our DFT code, 2 runs (73 atoms): 240 to 339 s each on 16 vCPUs (AMD EPYC)."]}